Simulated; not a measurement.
{"material": "amorphous SiO₂/largely crystalline HfO₂ with an oxide layer of 75% Ba and 25% Lu", "family": "dipole layers between amorphous silica and largely crystalline hafnia", "design": {"dopant": "Ba", "codopant": "Lu", "share": 25}, "added_cations_1e14_per_cm2": {"Ba": 5.44, "Lu": 1.81}, "method": "Learned potentials made this structure. NEP89 quenched the two films, and PET-MAD relaxed them, and then, with every mass set to 25 u, melted the middle of the stack at 5000 K, held it at 3200 K for 4.5 ps, cooled it to 1400 K in 9 ps and then to 100 K, and relaxed it. r²SCAN at 500 eV (PAW, Γ point, dipole correction) then relaxed it for up to 12 steps, towards 0.12 eV/Å. Atoms tagged 0 stayed where the potentials put them, and those tagged 2 moved as one body. The undoped stacks' and crystalline oxides' values were calculated beforehand in the DFT code, with the same PAW files. A threshold shift is the vacuum step of a blank, which is the same stack with a layer of HfO₂, less this stack's.", "check_against_measurements": "This method missed its check: for six elements, differences between mean shifts were 0.32 V off, where 0.25 was allowed and predicting no change gives 0.44. That supports a large change's direction, and not its size. The other quantities are unchecked. No measured shift was compared for Ba. No measured shift was compared for Lu.", "limits": "There is no silicon channel, gate metal or fixed charge, and the layer was put at the interface by hand. The potentials have no explicit long-range electrostatics. PET-MAD's energies favour large dipoles more than r²SCAN's do, so it probably exaggerates differences between layers. The slab's free faces can set its gap. The melt's height is fixed by an assumed volume for each oxide, which the added thickness mostly repeats.", "note": "This is one small glass. Its step scatters from glass to glass by 0.6 to 1.2 V, depending on the layer, so only the mean of many is a prediction. A state's shares are as the DFT code divides it among the atoms, and another division would give other shares.", "zero_of_the_shifts": "The blank only adds HfO₂ to HfO₂, which should shift nothing, yet its vacuum step lies 0.26 ± 0.05 V from that of the stack with no layer, for an unknown cause. So the zero of these shifts is unsure by about that much, and those from the blank were mostly more negative than the measured ones.", "threshold_shift_of_all_cells_V": {"mean": -1.091, "standard_error": 0.083, "cells": 128, "mean_from_the_stack_with_no_layer": -0.827}, "r2SCAN": {"vacuum_step_hafnia_less_silica_eV": -0.387, "slab_gap_eV": 4.288, "highest_filled_state_shares": {"O": 0.89, "Si": 0.0, "Hf": 0.03, "Ba": 0.01, "Lu": 0.07}, "lowest_empty_state_shares": {"O": 0.55, "Si": 0.06, "Hf": 0.32, "Ba": 0.06, "Lu": 0.01}, "threshold_shift_V": -0.564, "largest_force_left_eV_per_angstrom": 0.084, "dopants": {"Ba": {"effective_coordination_number": 6.0, "oxygen_bond_angstrom": 2.768, "share_of_its_oxygens_on_Si": 0.48, "share_of_its_oxygens_on_Hf": 0.59}, "Lu": {"effective_coordination_number": 5.44, "oxygen_bond_angstrom": 2.188, "share_of_its_oxygens_on_Si": 0.4, "share_of_its_oxygens_on_Hf": 0.7}}, "Si_O_Si_bridges": 43, "oxygens_on_one_Si": 10, "O_O_bonds": 0}, "structure_from_the_learned_potentials": {"cell_angstrom": [10.5, 10.5, 30.0], "elements": "O O O O Si O O Si O O O Si O O Si O O Si O O O O O O O O O O Si O Si O Si O O Si O Si O O O O Si O Si O O Si O O Si Si Si O O Si O O O O O Si Si O Si Si O Si Si Si O O O O O O O O O O Hf Hf Hf Hf Hf O Hf O O Hf Hf O O O O O O O O Hf O O O Hf Hf O Hf O O Hf Hf O Hf O O Hf O O O O O O Hf O O Hf Hf Hf O O Hf Hf Hf O Hf O O O O O O O O O O Ba Ba Ba O O O Ba Ba O Lu O Ba O O Lu O", "tags": "01000010101100001000110010110110011101110110101010101000111111100011011021212121222121112212122222112212122111122221211112211211211122221111122111111111111111111", "positions_angstrom": [[1.927, 1.31, 7.891], [9.989, 10.257, 11.862], [3.949, 4.829, 6.119], [0.362, 1.265, 5.77], [1.901, 1.433, 6.258], [4.692, 8.739, 5.635], [5.976, 7.071, 12.025], [2.369, 4.428, 6.249], [1.703, 4.275, 15.028], [0.579, 6.617, 7.693], [3.196, 1.717, 10.583], [6.205, 6.816, 10.427], [9.398, 4.539, 7.47], [5.057, 4.369, 8.32], [8.849, 8.543, 6.315], [2.846, 0.21, 5.743], [1.742, 8.902, 11.919], [0.757, 1.27, 9.007], [10.086, 7.746, 5.594], [2.122, 8.178, 6.114], [1.572, 1.63, 12.657], [1.512, 6.351, 11.792], [7.41, 8.107, 5.682], [7.438, 3.297, 8.696], [5.614, 2.612, 10.316], [5.612, 6.641, 6.929], [5.124, 7.812, 9.693], [3.016, 7.38, 13.775], [5.364, 5.053, 6.889], [2.096, 3.992, 11.466], [6.209, 0.504, 13.252], [6.166, 9.104, 7.753], [8.04, 3.655, 7.219], [5.016, 1.211, 12.37], [0.204, 5.121, 9.805], [8.733, 8.279, 9.482], [9.86, 1.13, 8.202], [2.286, 2.939, 15.718], [6.408, 0.928, 14.771], [0.706, 2.359, 10.161], [2.357, 2.89, 5.696], [8.064, 9.648, 10.145], [1.682, 7.52, 12.896], [6.804, 4.389, 6.408], [1.892, 2.384, 11.31], [1.598, 4.3, 7.705], [5.668, 9.448, 13.186], [5.981, 8.136, 6.446], [7.568, 0.685, 12.343], [1.528, 5.65, 5.495], [4.735, 1.334, 10.738], [9.491, 1.085, 6.615], [6.1, 3.859, 9.437], [8.904, 10.156, 6.164], [3.611, 9.394, 7.941], [0.962, 7.053, 6.176], [6.735, 0.802, 18.09], [10.173, 8.196, 10.249], [7.715, 7.106, 9.937], [1.082, 10.348, 9.763], [6.122, 5.186, 10.392], [8.421, 9.967, 11.701], [6.57, 8.102, 13.103], [8.875, 8.168, 7.889], [4.966, 9.235, 8.832], [0.256, 5.11, 8.208], [6.9, 7.444, 14.493], [0.719, 4.991, 11.364], [3.306, 9.262, 6.342], [0.558, 9.402, 10.935], [5.082, 10.488, 9.885], [8.444, 2.309, 6.395], [2.49, 6.632, 24.443], [9.103, 10.366, 17.974], [2.486, 1.383, 24.446], [8.414, 2.47, 16.292], [5.988, 9.072, 24.502], [9.59, 10.452, 20.896], [4.235, 1.422, 22.492], [4.573, 3.119, 19.457], [9.488, 5.261, 22.972], [4.238, 2.676, 24.076], [0.739, 7.924, 24.074], [6.42, 6.832, 16.444], [7.737, 7.925, 24.073], [4.54, 8.552, 19.742], [0.675, 6.419, 20.293], [2.367, 9.384, 17.021], [7.737, 1.425, 22.491], [0.738, 2.674, 24.074], [0.544, 1.393, 20.361], [2.488, 9.073, 24.505], [2.651, 3.281, 17.29], [0.74, 4.146, 22.686], [0.734, 1.424, 22.49], [2.488, 3.824, 24.503], [9.487, 6.629, 24.444], [7.735, 6.675, 22.489], [5.997, 5.938, 20.793], [2.636, 9.538, 19.0], [5.986, 6.631, 24.444], [9.488, 3.82, 24.497], [6.057, 0.547, 20.73], [2.49, 0.011, 22.977], [8.844, 8.225, 17.856], [5.988, 1.382, 24.446], [5.988, 5.261, 22.973], [2.572, 0.129, 20.849], [9.304, 5.502, 20.811], [7.779, 6.874, 20.376], [4.226, 1.441, 20.367], [7.738, 9.398, 22.686], [5.988, 0.011, 22.976], [9.488, 9.069, 24.497], [5.988, 3.823, 24.5], [8.003, 0.583, 19.831], [4.236, 6.672, 22.487], [5.43, 5.299, 15.812], [10.427, 8.363, 16.674], [3.912, 5.706, 18.616], [2.136, 2.624, 20.301], [4.238, 4.146, 22.686], [4.238, 7.923, 24.074], [7.331, 6.514, 18.447], [9.312, 2.181, 19.643], [7.738, 2.676, 24.074], [5.746, 9.42, 18.346], [7.884, 0.604, 16.329], [4.238, 9.396, 22.687], [2.084, 7.741, 19.721], [2.754, 4.106, 19.096], [4.15, 6.694, 20.289], [9.49, 0.011, 22.974], [0.742, 9.397, 22.687], [2.488, 5.261, 22.974], [7.737, 4.147, 22.685], [4.2, 0.337, 18.622], [9.696, 7.627, 19.575], [2.534, 5.42, 20.876], [7.402, 8.921, 19.569], [1.277, 1.638, 15.666], [9.488, 1.379, 24.446], [0.737, 6.672, 22.489], [0.946, 5.17, 18.76], [10.075, 4.498, 12.315], [2.387, 6.812, 16.47], [3.895, 4.866, 13.51], [5.36, 2.955, 16.904], [8.551, 6.713, 16.341], [3.685, 2.497, 14.997], [1.099, 0.356, 18.782], [9.938, 2.618, 13.898], [9.15, 4.282, 17.957], [4.952, 8.036, 17.101], [0.505, 10.448, 16.791], [8.069, 8.644, 12.626], [2.964, 0.055, 14.11], [7.229, 9.006, 16.781], [9.312, 10.315, 15.157], [9.198, 8.145, 14.822], [0.418, 7.685, 13.856]]}, "structure_after_r2SCAN": {"cell_angstrom": [10.5, 10.5, 30.0], "elements": "O O O O Si O O Si O O O Si O O Si O O Si O O O O O O O O O O Si O Si O Si O O Si O Si O O O O Si O Si O O Si O O Si Si Si O O Si O O O O O Si Si O Si Si O Si Si Si O O O O O O O O O O Hf Hf Hf Hf Hf O Hf O O Hf Hf O O O O O O O O Hf O O O Hf Hf O Hf O O Hf Hf O Hf O O Hf O O O O O O Hf O O Hf Hf Hf O O Hf Hf Hf O Hf O O O O O O O O O O Ba Ba Ba O O O Ba Ba O Lu O Ba O O Lu O", "tags": "01000010101100001000110010110110011101110110101010101000111111100011011021212121222121112212122222112212122111122221211112211211211122221111122111111111111111111", "positions_angstrom": [[1.927, 1.31, 7.891], [9.816, 10.352, 11.818], [3.949, 4.829, 6.119], [0.362, 1.265, 5.77], [1.901, 1.433, 6.258], [4.692, 8.739, 5.635], [5.859, 7.061, 11.981], [2.369, 4.428, 6.249], [1.417, 4.379, 14.932], [0.579, 6.617, 7.693], [3.111, 1.798, 10.462], [6.156, 6.798, 10.403], [9.398, 4.539, 7.47], [5.057, 4.369, 8.32], [8.849, 8.543, 6.315], [2.846, 0.21, 5.743], [1.559, 8.956, 11.998], [0.757, 1.27, 9.007], [10.086, 7.746, 5.594], [2.122, 8.178, 6.114], [1.51, 1.659, 12.603], [1.424, 6.376, 11.858], [7.41, 8.107, 5.682], [7.438, 3.297, 8.696], [5.582, 2.588, 10.267], [5.612, 6.641, 6.929], [5.088, 7.798, 9.655], [2.772, 7.487, 13.88], [5.364, 5.053, 6.889], [2.033, 4.038, 11.43], [5.99, 0.532, 13.159], [6.166, 9.104, 7.753], [8.04, 3.655, 7.219], [4.814, 1.268, 12.306], [0.192, 5.177, 9.792], [8.661, 8.303, 9.476], [9.86, 1.13, 8.202], [1.979, 3.068, 15.675], [6.078, 0.952, 14.684], [0.645, 2.396, 10.119], [2.357, 2.89, 5.696], [7.943, 9.67, 10.09], [1.472, 7.573, 12.95], [6.804, 4.389, 6.408], [1.828, 2.43, 11.27], [1.598, 4.3, 7.705], [5.462, 9.478, 13.035], [5.981, 8.136, 6.446], [7.368, 0.726, 12.278], [1.528, 5.65, 5.495], [4.626, 1.364, 10.672], [9.491, 1.085, 6.615], [6.095, 3.847, 9.436], [8.904, 10.156, 6.164], [3.611, 9.394, 7.941], [0.962, 7.053, 6.176], [6.34, 0.937, 17.992], [10.077, 8.252, 10.274], [7.662, 7.11, 9.911], [1.046, 10.366, 9.796], [6.116, 5.171, 10.382], [8.254, 10.02, 11.653], [6.387, 8.15, 13.031], [8.875, 8.168, 7.889], [4.966, 9.235, 8.832], [0.256, 5.11, 8.208], [6.653, 7.544, 14.452], [0.658, 5.023, 11.36], [3.306, 9.262, 6.342], [0.432, 9.471, 10.968], [5.018, 10.495, 9.873], [8.444, 2.309, 6.395], [2.046, 6.793, 24.367], [8.719, 10.502, 17.902], [2.042, 1.543, 24.37], [8.066, 2.564, 16.188], [5.543, 9.233, 24.425], [9.161, 10.606, 20.815], [3.791, 1.583, 22.415], [4.157, 3.282, 19.439], [9.044, 5.422, 22.895], [3.794, 2.836, 24.0], [0.295, 8.085, 23.997], [6.078, 6.968, 16.403], [7.292, 8.086, 23.997], [4.114, 8.695, 19.64], [0.248, 6.567, 20.222], [2.015, 9.568, 16.934], [7.293, 1.586, 22.415], [0.294, 2.835, 23.998], [0.116, 1.532, 20.285], [2.044, 9.233, 24.429], [2.265, 3.427, 17.252], [0.295, 4.307, 22.609], [0.29, 1.584, 22.413], [2.044, 3.984, 24.427], [9.042, 6.79, 24.367], [7.291, 6.835, 22.412], [5.557, 6.101, 20.727], [2.223, 9.697, 18.926], [5.542, 6.792, 24.367], [9.044, 3.981, 24.42], [5.627, 0.698, 20.644], [2.046, 0.172, 22.9], [8.477, 8.378, 17.812], [5.543, 1.543, 24.37], [5.544, 5.422, 22.896], [2.135, 0.27, 20.771], [8.875, 5.655, 20.729], [7.348, 7.023, 20.308], [3.794, 1.586, 20.304], [7.293, 9.558, 22.609], [5.544, 0.172, 22.9], [9.044, 9.23, 24.421], [5.544, 3.984, 24.424], [7.583, 0.733, 19.753], [3.792, 6.833, 22.41], [5.135, 5.416, 15.754], [10.087, 8.495, 16.647], [3.512, 5.845, 18.56], [1.703, 2.768, 20.23], [3.793, 4.306, 22.61], [3.793, 8.084, 23.997], [6.91, 6.65, 18.383], [8.889, 2.328, 19.553], [7.294, 2.836, 23.998], [5.334, 9.567, 18.271], [7.529, 0.708, 16.25], [3.794, 9.556, 22.611], [1.661, 7.886, 19.624], [2.336, 4.254, 19.053], [3.714, 6.852, 20.222], [9.045, 0.171, 22.898], [0.298, 9.558, 22.611], [2.044, 5.421, 22.897], [7.293, 4.308, 22.608], [3.792, 0.497, 18.554], [9.278, 7.792, 19.542], [2.099, 5.571, 20.801], [6.984, 9.066, 19.493], [0.975, 1.764, 15.594], [9.044, 1.539, 24.37], [0.293, 6.832, 22.413], [0.529, 5.322, 18.687], [9.985, 4.482, 12.237], [2.017, 6.953, 16.465], [3.662, 4.951, 13.54], [5.031, 3.142, 16.967], [8.228, 6.822, 16.334], [3.417, 2.62, 15.037], [0.687, 0.513, 18.698], [9.72, 2.601, 13.781], [8.776, 4.424, 17.831], [4.58, 8.168, 17.011], [0.137, 10.595, 16.706], [7.891, 8.696, 12.568], [2.826, 0.133, 14.243], [6.858, 9.122, 16.723], [8.969, 10.41, 15.078], [8.932, 8.207, 14.802], [0.138, 7.675, 13.822]]}, "run_times": ["melt and quench of 2 cells with the learned potential PET-MAD, 64 runs (161 atoms): 1,954 to 5,116 s each on 4 vCPUs (AMD EPYC, Intel Xeon).", "r²SCAN relaxation, 128 runs (161 atoms): 110 to 1,022 s each on 16 vCPUs (AMD EPYC, Intel Xeon).", "HSE06 single point, 4 runs (161 atoms): 421 to 685 s each on 16 vCPUs (AMD EPYC, Intel Xeon)."]}